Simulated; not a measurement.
{"formula": "Ba2BiInSe5", "space_group": "Cmc2_1", "property": "an insulator's band gap by Slater's half-occupation idea, a semilocal stand-in for GW", "method": {"name": "the DFT-1/2 method, starting from the crystal as relaxed in r²SCAN+rVV10", "program": "VASP 6.6.1; Quantum ESPRESSO 7.5 for the free atoms' tabulated potentials", "run_in": "PBEsol-1/2", "in_general": "Ferreira, Marques and Teles's method (2008) adds to PBEsol the change in an atom's potential on losing half an electron, cut off to give the widest gap. It is self-consistent, without spin–orbit coupling. Against Tran and Blaha's measured gaps (2017), ours average 0.3 eV too wide for 32 semiconductors (at worst 1.0), and too narrow for five wide-gap oxides (0.5), seven wide-gap halides (1.0), and copper(I) oxide and halides (0.9). Quantum ESPRESSO's atomic code gives that change in the potential, and VASP the levels. Our own scripts trim the change, add it to the PAW data, choose the shells and radii, and find the band edges.", "caveats": ["Its base functional and its rule for d shells were kept here partly because the alternatives overshot measured gaps further, and this crystal may have been among those compared."]}, "notes": ["In plain PBEsol, the valence top's projection on the atoms' orbitals is 78% Se p and 17% Bi s. Half an electron was taken from Se 4p."], "caution": "Some of these results are doubtful; see the notes after them.", "structure": {"cell": {"a": 4.325, "b": 19.093, "c": 13.23}, "sites": [["Ba", "4a", 0, 0.1134, 0], ["Ba", "4a", 0, 0.129, 0.3735], ["Bi", "4a", 0, 0.2163, 0.6632], ["In", "4a", 0, 0.442, 0.2438], ["Se", "4a", 0, 0.045, 0.6322], ["Se", "4a", 0, 0.2847, 0.0177], ["Se", "4a", 0, 0.3125, 0.32], ["Se", "4a", 0, 0.3585, 0.6843], ["Se", "4a", 0, 0.4957, 0.914]], "relaxed_in": "r²SCAN+rVV10", "starting_structure": "a measured one from the Crystallography Open Database"}, "values": {"band_gap_in_PBEsol-1/2_in_eV": 1.91, "excess_of_the_least_direct_gap_over_the_band_gap_in_PBEsol-1/2_in_eV": 0.26}, "notes_on_the_results": {"notes": ["Band gap in PBEsol-1/2, by VASP, on the structure that r²SCAN+rVV10 gave: 1.91 eV, indirect, from a point near k = (0.27, 0.96, 0.01) to Γ. The least direct gap is 2.17 eV, at Γ. Here k is in the reciprocal axes of the conventional cell.", "The radius was scanned on a coarser k-mesh, where plain PBEsol gives a gap of 1.01 eV. With Se 4p's potential cut off at 1.66, 1.94 and 2.27 Å, the gap is 1.76, 1.90 and 1.75 eV, so 1.94 Å was taken.", "With the correction, Bi 6s holds 19% of the top on that mesh, short of the quarter from which a shell is corrected. Correcting it too would give 2.08 eV there, in place of 1.90. That threshold is only a convention, and a like crystal may fall on its other side.", "With the correction, the projection is 77% Se p and 19% Bi s at the valence top, and 52% In s, 25% Se p and 13% Se s at the conduction bottom. The tin and lead chalcogenides that we tested have such a top too, and their gaps came out too wide by about 0.6 eV or more, partly for want of spin–orbit coupling.", "Band gap in r²SCAN+rVV10 itself, by our DFT code in the ground state: 1.41 eV, indirect, from a point near k = (0.26, 1, 0) to Γ."], "on_the_method": {"caveats": ["With the correction, the projection is 77% Se p and 19% Bi s at the valence top, and 52% In s, 25% Se p and 13% Se s at the conduction bottom. The tin and lead chalcogenides that we tested have such a top too, and their gaps came out too wide by about 0.6 eV or more, partly for want of spin–orbit coupling."]}}, "run_times": {"this_calculation": ["VASP, PBEsol-1/2 ground state and band-edge search, with the coarser runs that choose the correction (18 atoms, 20 k-points): 12 min on 16 vCPUs (Intel Xeon)."]}}